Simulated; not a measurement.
{"formula": "RuO4", "space_group": "P-43n", "property": "Bader charges", "method": {"name": "r²SCAN+rVV10, with Bader's analysis of the density", "program": "our DFT code", "known_error": "In our tests on over 100 crystals, our DFT code's and VASP's mean charges of an element differed by 0.01 e in the median, and by about 0.3 e at most, in perchlorates, where our DFT code's match a calculation with all the electrons."}, "notes": ["A Bader charge is not an oxidation state: in a salt it's usually smaller, and in an alloy it also counts how the atoms share the space.", "Our own script averages the atoms' charges, and gives any maximum of the density on a bond between two like atoms of a non-metal or metalloid to those atoms.", "The remaining notes are on the crystal's structure and ground state.", "In a crystal of molecules, the gap in r²SCAN+rVV10 was typically 35 to 45% narrower than by G₀W₀ in our tests."], "structure": {"cell": {"a": 8.308}, "sites": [["Ru", "2a", 0, 0, 0], ["Ru", "6c", 0.25, 0.5, 0], ["O", "8e", 0.117, 0.117, 0.117], ["O", "24i", 0.1164, 0.3664, 0.3819]], "relaxed_in": "r²SCAN+rVV10", "starting_structure": "a calculated one from the Materials Project"}, "values": {"mean_charges_e": {"Ru": 2.45, "O": -0.61}, "mean_basin_volumes_Å3": {"Ru": 11.0, "O": 15.2}}, "ground_state": {"method": "r²SCAN+rVV10", "program": "our DFT code", "energy_above_hull_meV_per_atom": 88, "magnetic_order": "none"}, "run_times": {"this_property": ["Our DFT code, r²SCAN+rVV10 single point with Bader charges (40 atoms, 5×5×5 k-mesh): 11 s on 16 vCPUs (AMD EPYC)."]}}